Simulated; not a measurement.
{"formula": "YOF", "space_group": "P4/nmm", "property": "barrier to an ion's migration", "of": {"ion": "F", "charge": -1, "mechanism": "interstitial", "path": "the easiest"}, "method": {"name": "a search for hops in the learned potential PET-MAD, which gave no path to be calculated in r²SCAN", "program": "UPET 0.3.1 and ASE 3.30", "known_error": "For insulators' own interstitials we have compared only four barriers with measurements, and plain r²SCAN was 0.2 to 0.4 eV too low for F in three fluorites, and 0.06 for Ag in AgBr."}, "notes": ["Within one search, any second potential only recalculates the energies, with no atom moved, and its figures aren't given here.", "The remaining notes are on the crystal's structure and ground state.", "A real form can lie above another if it is made at high pressure or temperature. DFT can also misrank two forms, as r²SCAN puts rutile above anatase, and hcp Co above bcc.", "The gap in r²SCAN is typically 20 to 30% too narrow, by our tests."], "values": {"barrier_eV": null}, "structure": {"origin_choice": 2, "cell": {"a": 3.833, "c": 5.45}, "sites": [["Y", "2c", 0.25, 0.25, 0.2113], ["O", "2a", 0.75, 0.25, 0], ["F", "2b", 0.75, 0.25, 0.5]], "relaxed_in": "r²SCAN", "starting_structure": "a calculated one from the Materials Project"}, "ground_state": {"method": "r²SCAN", "program": "dft", "energy_above_hull_meV_per_atom": 17, "magnetic_order": "none"}, "notes_on_the_results": {"notes": ["No barrier is given, since in the learned potential PET-MAD the atoms round the interstitial rearrange too far for it to be followed from site to site, which can be a sign that the crystal itself is unstable. That rests on structures that the potential relaxed and DFT didn't.", "The remaining notes are on the crystal's structure and ground state.", "The crystal lies 17 meV per atom above another structure of this formula, a measured one (COD 2106385) in space group R-3m."]}, "run_times": {"this_property": ["The learned potential PET-MAD, relaxations and nudged elastic bands for an interstitial's hops, unfinished (49 atoms): 86 s on 16 vCPUs (AMD EPYC)."]}}